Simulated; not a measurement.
{"formula": "Na2CuV2O4F6·2H2O", "space_group": "P2_1/c", "property": "effective masses", "method": {"name": "r²SCAN without spin–orbit coupling or phonons, as the bare bands' conductivity masses, averaged over each edge's carriers at 300 K", "program": "The DFT code and BoltzTraP2 26.3.1"}, "notes": ["A carrier's mass is the harmonic mean over directions.", "The distance to the next band is the least at one k-point, among the states within 0.1 eV of the edge.", "A density-of-states mass is that of one band with both spins which would hold as many carriers.", "The moments are held in their order, which a real crystal may have lost at 300 K. Another order, even of nearly the same energy, can halve or double a heavy mass.", "Values are capped at 50 mₑ. A heavier mass is only rough, and the interpolation's noise can make it far too light.", "Coordinates of k are in the reciprocal axes of the conventional cell.", "The remaining notes are on the crystal's structure and ground state.", "r²SCAN can choose the wrong magnetic order, or give one to a crystal that really has none."], "caution": "Some of these results are doubtful; see the notes after them.", "structure": {"cell": {"a": 8.105, "b": 5.248, "c": 10.224, "beta": 88.71}, "sites": [["Na", "4e", 0.4498, 0.0427, 0.836], ["Cu", "2a", 0, 0, 0], ["V", "4e", 0.2881, 0.5478, 0.995], ["O", "4e", 0.0413, 0.5845, 0.6909], ["O", "4e", 0.1379, 0.1355, 0.5362], ["O", "4e", 0.2021, 0.6729, 0.4516], ["H", "4e", -0.0143, 0.567, 0.2575], ["H", "4e", 0.1594, 0.6116, 0.7026], ["F", "4e", 0.3285, 0.0739, 0.3259], ["F", "4e", 0.3351, 0.6617, 0.1654], ["F", "4e", 0.4676, 0.2181, 0.5385]], "relaxed_in": "r²SCAN", "starting_structure": "a calculated one from the Materials Project"}, "values": {"electron_mass_mₑ": 47, "electron_masses_by_direction_mₑ": {"along b": 16, "at 4° from c": "over 50", "at 4° from the normal to the bc plane": "over 50"}, "electron_density_of_states_mass_mₑ": 15, "effective_density_of_conduction_states_at_300_K_per_cm3": 1.5e+21, "conduction_bottom_at": "zone-boundary point k = (0.5, 0, 0)", "distance_to_the_next_conduction_band_of_its_spin_eV": 0.0, "distance_to_the_conduction_bottom_of_the_other_spin_eV": 0.9, "hole_mass_mₑ": 16, "hole_masses_by_direction_mₑ": {"along b": 7.2, "along a": 20, "along c": "over 50"}, "hole_density_of_states_mass_mₑ": 9.9, "effective_density_of_valence_states_at_300_K_per_cm3": 7.8e+20, "valence_top_at": "zone-boundary point k = (0.5, 0.5, 0.5)", "distance_to_the_next_valence_band_of_its_spin_eV": 0.0, "distance_to_the_valence_top_of_the_other_spin_eV": 0.48}, "ground_state": {"method": "r²SCAN", "program": "dft", "energy_above_hull_meV_per_atom": 0, "magnetic_order": "ferromagnetic", "kind_of_order_is_decided_in_this_method": false}, "notes_on_the_results": {"notes": ["Electrons, whose edge lies at the zone-boundary point k = (0.5, 0, 0): 16.5 mₑ along b, 420 at 4° from c and 1000 at 4° from the normal to the bc plane, with a harmonic mean of 46.8. Their density-of-states mass, that of one band with both spins which would hold as many carriers as all their valleys do, is 15.0 mₑ. At the edge's own wavevector, the next band of its spin lies 0.01 eV higher. Among the states within 0.1 eV of the edge, that vertical distance falls to zero. The other spin's edge lies about 0.90 eV higher.", "Holes, whose edge lies at the zone-boundary point k = (0.5, 0.5, 0.5): 7.17 mₑ along b, 19.8 along a and over 2100 along c, with a harmonic mean of 15.8. Their density-of-states mass, that of one band with both spins which would hold as many carriers as all their valleys do, is 9.92 mₑ. Two bands of one spin meet at the edge, to within 5 meV. The other spin's edge lies about 0.48 eV lower.", "The gap of these bands, 1.29 eV, is well under HSE06's, 4.00, but HSE06 can overstate the gaps of such compounds, so either may be the nearer.", "The remaining notes are on the crystal's structure and ground state.", "The magnetic order is undecided, since the lowest states are too close to rank with confidence.", "Without a U, the gap in r²SCAN of a compound with moments on an open d shell can be several times too narrow."], "on_the_method": {"known_error": "We have no test on magnets or on bands as narrow as its electrons' and holes', whose masses depend strongly on the functional, and whose real carriers often hop as small polarons."}}, "run_times": {"this_property": ["r²SCAN single point with band energies, 5 runs (42 atoms, 100 k-points, spin-polarised): from 30 s (bands at 2 k-points) to 2.1 min (bands at 320 k-points) on 16 vCPUs (AMD EPYC), summing to 6.3 min.", "BoltzTraP2, band interpolation and Boltzmann transport (42 atoms, 6 bands, 112 irreducible k-points): 2 s on 4 vCPUs (Intel Xeon).", "Together these used 1.7 vCPU-hours."]}}